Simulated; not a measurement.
{"formula": "C14H15NO4", "space_group": "P-1", "property": "electric field gradients and quadrupole couplings", "method": {"name": "r²SCAN+rVV10", "program": "dft", "known_error": "In our tests on 74 crystals, 83 quadrupole couplings of various elements lay typically 10% from the measured ones, and within 25% four times in five, though small ones can be far off."}, "notes": ["The gradients are for atoms at rest. Vzz is the tensor's principal value of largest size. A coupling is the size of eQVzz/h, for the isotope's tabulated quadrupole moment Q (Stone, IAEA, INDC(NDS)-0833, 2021). A site's number counts its element's sites in the structure's order.", "Our tests had no ²H, and no ¹⁴N in a molecule. Where water or a CH₃, NH₃ or NH₄ group turns, a measured coupling is an average, and can be far smaller.", "The remaining notes are on the crystal's structure and ground state.", "In a crystal of molecules, the gap in r²SCAN+rVV10 was typically 35 to 45% narrower than by G₀W₀ in our tests."], "caution": "Some of these results are doubtful; see the notes after them.", "structure": {"cell": {"a": 4.958, "b": 5.147, "c": 22.817, "alpha": 94.8, "beta": 97.1, "gamma": 98.63}, "sites": [["C", "2i", -0.0036, 0.3563, 0.1319], ["C", "2i", 0.0557, 0.3186, 0.0736], ["C", "2i", 0.0732, 0.9188, 0.3491], ["C", "2i", 0.0986, 0.2251, 0.236], ["C", "2i", 0.122, 0.216, 0.173], ["C", "2i", 0.1454, 0.8923, 0.4151], ["C", "2i", 0.2336, 0.1482, 0.0592], ["C", "2i", 0.2805, 0.1568, 0.4492], ["C", "2i", 0.3021, 0.0424, 0.1594], ["C", "2i", 0.3304, 0.03, 0.3231], ["C", "2i", 0.3606, 0.0033, 0.1016], ["C", "2i", 0.3968, 0.9388, 0.2154], ["C", "2i", 0.4632, 0.7328, 0.577], ["C", "2i", 0.4703, 0.295, 0.3569], ["H", "2i", 0.0397, 0.1887, 0.5666], ["H", "2i", -0.021, 0.7298, 0.3244], ["H", "2i", 0.0418, 0.5756, 0.96], ["H", "2i", 0.0749, 0.945, 0.6566], ["H", "2i", 0.1346, 0.2973, 0.4466], ["H", "2i", 0.1962, 0.4722, 0.8115], ["H", "2i", 0.2804, 0.1226, 0.0141], ["H", "2i", 0.288, 0.7497, 0.421], ["H", "2i", 0.3118, 0.8665, 0.5709], ["H", "2i", 0.3339, 0.1341, 0.4962], ["H", "2i", 0.3288, 0.4374, 0.3506], ["H", "2i", 0.3445, 0.6324, 0.6621], ["H", "2i", 0.3661, 0.5421, 0.5531], ["H", "2i", 0.3904, 0.2532, 0.8869], ["H", "2i", 0.4747, 0.8883, 0.3252], ["O", "2i", 0.0444, 0.644, 0.7376], ["O", "2i", 0.1751, 0.4751, 0.8536], ["O", "2i", 0.4459, 0.2186, 0.7756], ["O", "2i", 0.4719, 0.157, 0.9178], ["N", "2i", 0.2683, 0.058, 0.2598]], "relaxed_in": "r²SCAN+rVV10", "starting_structure": "a measured one from the Crystallography Open Database"}, "values": {"sites": {"C1": {"Vzz_1e21_V_per_m2": -3.39, "asymmetry": 0.13}, "C2": {"Vzz_1e21_V_per_m2": 2.42, "asymmetry": 0.23}, "C3": {"Vzz_1e21_V_per_m2": -0.89, "asymmetry": 0.83}, "C4": {"Vzz_1e21_V_per_m2": 3.32, "asymmetry": 0.67}, "C5": {"Vzz_1e21_V_per_m2": 1.4, "asymmetry": 0.49}, "C6": {"Vzz_1e21_V_per_m2": -0.32, "asymmetry": 0.4}, "C7": {"Vzz_1e21_V_per_m2": 2.56, "asymmetry": 0.28}, "C8": {"Vzz_1e21_V_per_m2": -0.32, "asymmetry": 0.14}, "C9": {"Vzz_1e21_V_per_m2": -1.06, "asymmetry": 0.98}, "C10": {"Vzz_1e21_V_per_m2": 3.57, "asymmetry": 0.15}, "C11": {"Vzz_1e21_V_per_m2": -3.16, "asymmetry": 0.06}, "C12": {"Vzz_1e21_V_per_m2": 3.21, "asymmetry": 0.7}, "C13": {"Vzz_1e21_V_per_m2": -0.34, "asymmetry": 0.72}, "C14": {"Vzz_1e21_V_per_m2": -0.77, "asymmetry": 0.85}, "H1": {"Vzz_1e21_V_per_m2": 2.78, "asymmetry": 0.01, "isotope": "2H", "quadrupole_coupling_size_MHz": 0.192, "highest_NQR_line_MHz": 0.145}, "H2": {"Vzz_1e21_V_per_m2": 2.7, "asymmetry": 0.03, "isotope": "2H", "quadrupole_coupling_size_MHz": 0.187, "highest_NQR_line_MHz": 0.141}, "H3": {"Vzz_1e21_V_per_m2": 2.9, "asymmetry": 0.07, "isotope": "2H", "quadrupole_coupling_size_MHz": 0.201, "highest_NQR_line_MHz": 0.154}, "H4": {"Vzz_1e21_V_per_m2": 2.74, "asymmetry": 0.02, "isotope": "2H", "quadrupole_coupling_size_MHz": 0.189, "highest_NQR_line_MHz": 0.143}, "H5": {"Vzz_1e21_V_per_m2": 2.7, "asymmetry": 0.02, "isotope": "2H", "quadrupole_coupling_size_MHz": 0.187, "highest_NQR_line_MHz": 0.141}, "H6": {"Vzz_1e21_V_per_m2": 3.53, "asymmetry": 0.12, "isotope": "2H", "quadrupole_coupling_size_MHz": 0.244, "highest_NQR_line_MHz": 0.19}, "H7": {"Vzz_1e21_V_per_m2": 2.77, "asymmetry": 0.07, "isotope": "2H", "quadrupole_coupling_size_MHz": 0.192, "highest_NQR_line_MHz": 0.147}, "H8": {"Vzz_1e21_V_per_m2": 2.71, "asymmetry": 0.02, "isotope": "2H", "quadrupole_coupling_size_MHz": 0.187, "highest_NQR_line_MHz": 0.141}, "H9": {"Vzz_1e21_V_per_m2": 2.73, "asymmetry": 0.02, "isotope": "2H", "quadrupole_coupling_size_MHz": 0.189, "highest_NQR_line_MHz": 0.142}, "H10": {"Vzz_1e21_V_per_m2": 2.79, "asymmetry": 0.01, "isotope": "2H", "quadrupole_coupling_size_MHz": 0.193, "highest_NQR_line_MHz": 0.145}, "H11": {"Vzz_1e21_V_per_m2": 2.71, "asymmetry": 0.02, "isotope": "2H", "quadrupole_coupling_size_MHz": 0.187, "highest_NQR_line_MHz": 0.142}, "H12": {"Vzz_1e21_V_per_m2": 2.69, "asymmetry": 0.02, "isotope": "2H", "quadrupole_coupling_size_MHz": 0.186, "highest_NQR_line_MHz": 0.14}, "H13": {"Vzz_1e21_V_per_m2": 2.77, "asymmetry": 0.02, "isotope": "2H", "quadrupole_coupling_size_MHz": 0.192, "highest_NQR_line_MHz": 0.144}, "H14": {"Vzz_1e21_V_per_m2": 3.58, "asymmetry": 0.12, "isotope": "2H", "quadrupole_coupling_size_MHz": 0.247, "highest_NQR_line_MHz": 0.193}, "H15": {"Vzz_1e21_V_per_m2": 2.59, "asymmetry": 0.05, "isotope": "2H", "quadrupole_coupling_size_MHz": 0.179, "highest_NQR_line_MHz": 0.137}, "O1": {"Vzz_1e21_V_per_m2": -14.9, "asymmetry": 0.12, "isotope": "17O", "quadrupole_coupling_size_MHz": 9.21, "highest_NQR_line_MHz": 2.76}, "O2": {"Vzz_1e21_V_per_m2": 14.8, "asymmetry": 0.81, "isotope": "17O", "quadrupole_coupling_size_MHz": 9.16, "highest_NQR_line_MHz": 2.5}, "O3": {"Vzz_1e21_V_per_m2": -15.2, "asymmetry": 0.05, "isotope": "17O", "quadrupole_coupling_size_MHz": 9.43, "highest_NQR_line_MHz": 2.83}, "O4": {"Vzz_1e21_V_per_m2": 15.1, "asymmetry": 0.65, "isotope": "17O", "quadrupole_coupling_size_MHz": 9.36, "highest_NQR_line_MHz": 2.62}, "N": {"Vzz_1e21_V_per_m2": -6.85, "asymmetry": 0.06, "Vzz_axis": "at 88° to its shortest bond (to C)", "isotope": "14N", "quadrupole_coupling_size_MHz": 3.38, "highest_NQR_line_MHz": 2.59}}}, "ground_state": {"method": "r²SCAN+rVV10", "program": "dft", "energy_above_hull_meV_per_atom": 153, "magnetic_order": "none"}, "notes_on_the_results": {"notes": ["By Löwdin's projections, N's p orbital along the axis of Vzz holds 1.54 electrons, and the two across it 1.19 each on average. These counts move charge from anions to cations, so they compare only between sites with like neighbours, and to about 0.03 electron. In our tests such counts followed large changes of a gradient, but not always those of about 10%.", "Where the asymmetry is near 1, Vzz's sign and axis say little.", "The remaining notes are on the crystal's structure and ground state.", "Its volume ends 5% smaller than in the measured structure from which it began. The calculation leaves out thermal and zero-point expansion."]}, "run_times": {"this_property": ["r²SCAN+rVV10 single point with electric field gradients (68 atoms, 72 k-points): 24 s on 16 vCPUs (AMD EPYC).", "r²SCAN+rVV10 single point (68 atoms, 72 k-points): 55 s on 16 vCPUs (Intel Xeon).", "Together these used 21 vCPU-minutes."]}}